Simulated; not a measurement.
{"formula": "La3ScS6", "space_group": "R-3", "property": "refractive index and optical absorption", "method": {"name": "r²SCAN+rVV10 by independent particles, moved to HSE06's gap, without excitons, local fields, phonons or spin–orbit coupling", "program": "dft", "known_error": "In our tests on 54 crystals with direct gaps over 1.2 eV, it missed the refractive index measured below the gap by 3% on average, while Abbe numbers were about a quarter too high, and absorption near the edge was often only half the measured."}, "notes": ["r²SCAN+rVV10 misplaces the f levels of La, so the transitions from or to them are unreliable.", "The onsets share the error of HSE06's gap. In our tests on 150 semiconductors to which it gave 1 to 4 eV, HSE06 missed the measured gap by 0.3 eV on average, and was up to about 1 eV too narrow in ionic ones.", "Coordinates of k are in the reciprocal axes of the conventional cell.", "The remaining notes are on the crystal's structure and ground state.", "The gap in r²SCAN+rVV10 is typically 20 to 30% too narrow, by our tests."], "caution": "The crystal's structure or ground state is in some doubt; see the notes after the results.", "structure": {"cell": {"a": 11.841, "c": 13.521}, "sites": [["La", "18f", 0.0484, 0.2715, 0.1965], ["Sc", "3a", 0, 0, 0], ["Sc", "3b", 0, 0, 0.5], ["S", "18f", 0.0263, 0.1996, 0.3994], ["S", "18f", 0.0309, 0.1892, 0.8886]], "relaxed_in": "r²SCAN+rVV10", "starting_structure": "a calculated one from the Alexandria database"}, "values": {"refractive_index_at_long_wavelengths": 2.36, "electronic_permittivity": 5.58, "refractive_index_at_589_nm": 2.5, "refractive_index_at_589_nm_by_polarisation": {"across c": 2.52, "along c": 2.46}, "birefringence_at_long_wavelengths": 0.047, "birefringence_at_589_nm": 0.054, "abbe_number": 13, "onset_of_direct_absorption_at_1_per_μm_eV": 3.57, "onset_above_band_gap_eV": 0.06, "onset_of_direct_absorption_at_10_per_μm_eV": 3.63, "direct_absorption_at_589_nm_per_μm": 0, "efficiency_of_an_ideal_solar_cell_0.5_μm_thick_by_direct_absorption_percent": 1.0}, "ground_state": {"method": "r²SCAN+rVV10", "program": "dft", "energy_above_hull_meV_per_atom": 77, "magnetic_order": "none"}, "notes_on_the_results": {"notes": ["Every transition is moved up by 0.70 eV, which makes the least direct gap 3.57 eV, as in HSE06. The band gap in HSE06 is 3.50 eV, and without phonons nothing is absorbed between the two.", "The transition across r²SCAN+rVV10's least direct gap, at the zone-boundary point k = (0.5, 0.5, 0), is weak: its Kane energy 2|p|²/m is 0.41 eV, as a mean over polarisations (0.58 across c and 0.06 along c). That is summed over the 2 transitions within about 0.03 eV of the lowest. The first transition at that point whose mean Kane energy is 1 eV or more lies 0.65 eV higher. But absorption is strong just above that gap, so the transition across the least direct gap doesn't describe the edge.", "The polarisations' onsets lie close together: their spread, from where one reaches 1 per μm to where all do, is 0.01 eV.", "Up to 11 eV, the mean ε₂, smoothed by 0.1 eV, has peaks of 8.2 at 5.0 eV and 7.3 at 7.8 eV.", "The remaining notes are on the crystal's structure and ground state.", "The crystal lies 77 meV per atom above another structure of this formula, one built by analogy with a form of Gd₃ScS₆, in space group Pnnm."]}, "run_times": {"this_property": ["HSE06 single point with band energies (20 atoms, 3×3×3 k-mesh, bands at 3 k-points): 35 s on 16 vCPUs (AMD EPYC).", "r²SCAN+rVV10 single point with independent-particle optics (20 atoms, 32 k-points, 260 bands, k·p interpolation between the k-points): 2.4 min on 4 vCPUs (AMD EPYC).", "r²SCAN+rVV10 single point with independent-particle optics (20 atoms, 32 k-points, 1 k-point for the optics, 124 empty bands): 47 s on 4 vCPUs (AMD EPYC).", "Together these used 22 vCPU-minutes."]}}